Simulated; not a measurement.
{"formula": "Pt2NiAl", "space_group": "I4/mmm", "property": "magnetocrystalline anisotropy and orbital moments", "method": {"name": "r²SCAN with spin–orbit coupling, in the projected form, by second variation, summed by tetrahedra", "program": "dft", "known_error": "On 20 ferromagnetic metals in our tests, given their measured structures and orders, it had the measured easy direction for 16 and the anisotropy constant within a factor of two for 10, but another order can reverse its sign. r²SCAN has no unique form for spins that can tilt. On 60 random magnets with small cells, in the DFT code but with smearing, older PAW data and coarser k-meshes, the spin–orbit part in its multicollinear form, which we trust less, differed from the projected form's by a median of 21%, and had the other sign for 6. In the projected form, second variation came within 10% of self-consistent runs for 56 of the 58 of those that had both."}, "notes": ["The anisotropy field is 2K/M, the magnetic hardness is √(K/μ₀M²), and the bound on the energy product is for a coercivity as large as that field.", "With so heavy an element, second variation can be a third off a self-consistent result.", "The anisotropy is for 0 K, and includes the dipolar energy. We haven't tested the orbital moments against measurements.", "The remaining notes are on the crystal's structure and ground state.", "r²SCAN can give a metal moments that are too large, or that the real one lacks, and can choose the wrong order."], "caution": "The crystal's structure or ground state is in some doubt; see the notes after the results.", "structure": {"cell": {"a": 3.937, "c": 7.042}, "sites": [["Pt", "4d", 0, 0.5, 0.25], ["Ni", "2a", 0, 0, 0], ["Al", "2b", 0, 0, 0.5]], "relaxed_in": "r²SCAN", "starting_structure": "a calculated one from the Alexandria database"}, "values": {"anisotropy_constant_MJ_per_m3": 1.24, "anisotropy_energy_meV_per_magnetic_atom": 0.42, "easy_axis": "c", "hard_axis": "a", "direction_is_clear_of_the_k_point_error": true, "anisotropy_field_T": 15, "magnetic_hardness_parameter": 6.02, "bound_on_the_energy_product_kJ_per_m3": 9, "spin_magnetisation_T": 0.21, "orbital_moments_μB": {"spins along c": {"Pt": 0.039, "Ni": 0.018}, "spins along b": {"Pt": 0.03, "Ni": 0.038}}}, "ground_state": {"method": "r²SCAN", "program": "dft", "energy_above_hull_meV_per_atom": 24, "magnetic_order": "ferromagnetic", "kind_of_order_is_decided_in_this_method": false}, "notes_on_the_results": {"notes": ["Spin–orbit coupling is added to the collinear state by second variation. In r²SCAN the spin moments within atomic spheres are Pt 0.11, Ni 0.82 μB.", "The easiest direction is c. Spins along b cost 0.42 meV per magnetic atom more, and along a, the hardest, 0.92. The barrier between the first two is K = 1.24 MJ/m³, to within about 0.16 from the k-points and how they are summed. The order has less symmetry than the crystal, and these directions are for one of its domains.", "In meV per magnetic atom, the energy along b less that along c is made of +0.42 from spin–orbit coupling in second variation with smearing, +0.00 from removing the smearing and +0.00 from the dipolar fields between the atoms (without a sample's shape). Half the change in each element's spin–orbit energy is Pt −0.06, Ni +0.32, Al +0.00. That splits what two elements cause together equally between them, and would add up to the first part if second order were exact. Here the shares add up to +0.27, which is far from it, so they are at best a rough guide to which element causes the anisotropy.", "Orbital moments are means over a site's atoms, projected on orthogonalised (Löwdin) atomic orbitals, in second variation, and positive where parallel to the atom's spin.", "The dipolar part is summed over the spin density of the run without spin–orbit coupling. It leaves out each atom's field on itself, taking an atom to be all the points that lie nearest to it.", "In its projected form, r²SCAN sees the spin density only along the direction that is being tested, so a tilt of the spins away from that direction has no exchange field.", "The finest k-mesh has 10,935 points. The directions' energies are summed on it by tetrahedra, which have no smearing but converge more slowly with the k-mesh. The density, the spin and orbital moments and the elements' shares have a Gaussian smearing of 0.1 eV. The PAW data and the cutoff, of 627 eV, are the defaults of the DFT code.", "The remaining notes are on the crystal's structure and ground state.", "The crystal lies 24 meV per atom above another structure of this formula, one from Alexandria in space group P4/mmm.", "The magnetic order is undecided, since an order that lay near or below parallel spins in rougher runs has no final run on this structure.", "A distortion to a lower symmetry strains the crystal by up to 0.4% and shifts atoms by up to 0.02 Å, which is averaged out in the structure that is given."]}, "run_times": {"this_property": ["r²SCAN single point (8 atoms, 405 k-points, spin-polarised): 36 s on 8 vCPUs (Intel Xeon).", "NumPy and SciPy, dipolar sum over the spin density: 2 s on 8 vCPUs (Intel Xeon).", "r²SCAN single point with force-theorem magnetic anisotropy, continued from the converged state, 2 runs (8 atoms, 405 k-points, spin-polarised): 15 min (3,240-point k-mesh for the non-self-consistent bands) and 33 min (10,935-point k-mesh for the non-self-consistent bands) on 8 vCPUs (Intel Xeon).", "Together these used 6.5 vCPU-hours."]}}